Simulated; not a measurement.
{"formula": "Sc2Co2Sn2C", "space_group": "C2/m", "property": "plasma frequency and Fermi velocity", "method": {"name": "r²SCAN", "program": "The DFT code and BoltzTraP2 26.3.1", "known_error": "In our tests on 28 metals, its plasma frequencies missed the measured ones by 13% in the median and were mostly too high, most of all in the magnets Fe and FeSn, at 1.7 and 2.6 times the measured."}, "notes": ["BoltzTraP2 interpolated the bands from 659 irreducible k-points. The sums over the Fermi surface are at 300 K, without spin–orbit coupling. The plasma frequency is Drude's, unscreened. All electrons are taken to have one mean free path λ, which isn't calculated. Correlations that make electrons heavier are left out.", "These are the figures of the magnetic order that is given, and can change much with that order.", "The remaining notes are on the crystal's structure and ground state.", "r²SCAN puts the magnetic metals Cr, Fe and Co too low in energy beside many of their compounds, so one that has been made can seem unstable, most of all where that element is among its competing phases. r²SCAN puts grey tin, the reference for Sn, about 0.1 eV per atom too far below white tin, the metal (against the real difference in Mehl et al., arXiv:2010.07168). So a metal's formation energy can be about 0.1 eV too high for each Sn atom, as our fit to measured intermetallics also finds, with a wide scatter. That changes its energy above the hull only where elemental Sn is a competing phase.", "r²SCAN can give a metal moments that are too large, or that the real one lacks, and can choose the wrong order."], "structure": {"cell": {"a": 10.921, "b": 3.561, "c": 7.174, "beta": 123.3}, "sites": [["Sc", "4i", 0.4588, 0, 0.7553], ["Co", "4i", 0.1773, 0, 0.0448], ["Sn", "4i", 0.1609, 0, 0.6696], ["C", "2a", 0, 0, 0]], "relaxed_in": "r²SCAN", "starting_structure": "a calculated one from the Alexandria database"}, "values": {"plasma_frequency_eV": 2.86, "rms_fermi_velocity_1e5_m_per_s": 2.92, "resistivity_times_mean_free_path_1e-16_ohm_m2": 19.0, "lowest_plasma_frequency_eV": 1.99, "highest_plasma_frequency_eV": 3.29, "resistivity_times_mean_free_path_along_best_axis_1e-16_ohm_m2": 14.7, "resistivity_times_mean_free_path_along_worst_axis_1e-16_ohm_m2": 34.8}, "ground_state": {"method": "r²SCAN", "program": "dft", "energy_above_hull_meV_per_atom": 105, "magnetic_order": "antiferromagnetic"}, "notes_on_the_results": {"notes": ["The plasma frequency is 3.29 eV along b, 3.12 at 23° from [101] and 1.99 at 4° from [10−1], with a root mean square of 2.86. On their own k-mesh, these sums have 0.61 states per eV and atom at the Fermi level.", "The resistivity times λ is 14.7 × 10⁻¹⁶ Ω m² along b, 16.3 at 21° from [101] and 34.8 at 6° from [10−1], with a harmonic mean of 19.0."]}, "run_times": {"this_property": ["r²SCAN single point with band energies, 6 runs (14 atoms, 480 k-points, spin-polarised): from 36 s (bands at 320 k-points) to 1.8 min (bands at 257 k-points) on 16 vCPUs, summing to 6.9 min.", "BoltzTraP2, band interpolation and Boltzmann transport, 3 runs (14 atoms, 16 bands): from 5 s (111 irreducible k-points) to 9 s (659 irreducible k-points) on 4 vCPUs, summing to 21 s.", "Together these used 1.9 vCPU-hours."]}}